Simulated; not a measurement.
{"formula": "Sr4Zr4O11", "space_group": "Pm", "property": "spin–orbit splittings at the band edges", "method": {"name": "r²SCAN with spin–orbit coupling", "program": "dft", "known_error": "In our tests on 11 semiconductors with no atom heavier than tellurium, r²SCAN's split-off energies were typically 5% under the measured ones (in Carrier and Wei, arXiv:cond-mat/0403409), while its gaps are usually too narrow, and its spin splittings have had only one test against measurement (Sakano et al., arXiv:1205.3005)."}, "notes": ["The bands, and so the gap, were made self-consistent with spin–orbit coupling, with no atom moved.", "Coordinates of k are in the reciprocal axes of the conventional cell."], "caution": "Some of these results are doubtful; see the notes after them.", "structure": {"cell": {"a": 5.8, "b": 8.219, "c": 5.841, "beta": 90.09}, "sites": [["Sr", "1a", 0, 0, 0], ["Sr", "1a", 0.4911, 0, 0.5046], ["Sr", "1b", 0.4974, 0.5, 0.4575], ["Sr", "1b", 0.9775, 0.5, 0.942], ["Zr", "2c", 0.4949, 0.2492, 0.9752], ["Zr", "2c", 0.9938, 0.2507, 0.4728], ["O", "1a", 0.5713, 0, 0.9492], ["O", "1a", 0.9277, 0, 0.4508], ["O", "1b", 0.0622, 0.5, 0.492], ["O", "2c", 0.2116, 0.2134, 0.7583], ["O", "2c", 0.2835, 0.2164, 0.2567], ["O", "2c", 0.7112, 0.2834, 0.6877], ["O", "2c", 0.7797, 0.2866, 0.1867]], "relaxed_in": "r²SCAN", "starting_structure": "a calculated one from the Open Quantum Materials Database"}, "values": {"r²SCAN_gap_without_the_coupling_eV": 0.21, "r²SCAN_gap_with_the_coupling_eV": 0.2, "valence_top_at": "zone-boundary point k = (0.5, 0.5, −0.5)", "conduction_bottom_at": "Γ", "valence_spin_splitting_meV": 0, "valence_spin_splitting_coefficient_α_eV_Å": 0.08, "conduction_split_off_energy_eV": 0.069, "conduction_spin_splitting_meV": 0, "conduction_spin_splitting_coefficient_α_eV_Å": "under 0.05"}, "ground_state": {"method": "r²SCAN", "program": "dft", "energy_above_hull_meV_per_atom": 57, "magnetic_order": "none"}, "notes_on_the_results": {"notes": ["r²SCAN's gap with the coupling, 0.20 eV, is well under HSE06's with spin–orbit coupling, 0.73, which can make the spin splittings many times too large.", "Without the coupling, the conduction edge at Γ has three levels within 77 meV. With it, the second pair of levels there lies 62 meV higher than the first, and the third 119 meV higher. That fits one threefold level which the crystal field has split, with a split-off energy of 69 meV, though the levels' orbitals weren't examined.", "Without the coupling, the valence edge isn't a threefold level that lies clear of the other bands, so it gets no split-off energy.", "Spins at the valence edge: the band's two branches lie within 1 meV of each other. Near the zone-boundary point k = (0.5, 0.5, −0.5) they part by 2αk, with a linear coefficient α of 0.08 eV Å along [0 1 0] and next to nothing across it. The spins mix Rashba's pattern with Dresselhaus's. Their component along any one axis makes up at most 83% of their squared length, with each direction of k weighted by its splitting squared. By the same measure, Rashba's pattern makes up 45%.", "Spins at the conduction edge: the band's two branches lie within 1 meV of each other. Near Γ they have no splitting that is linear in k, or one with a coefficient under 0.05 eV Å.", "The remaining notes are on the crystal's structure and ground state.", "In r²SCAN, a gap as narrow as this crystal's is often half the real one, or less."]}, "run_times": {"this_property": ["r²SCAN+SOC single point with band energies (19 atoms, 60 k-points, with a search for the band edges over many further k-points): 87 s on 16 vCPUs (AMD EPYC)."]}}